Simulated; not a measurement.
{"formula": "Ti2TaW2Mo4", "space_group": "C2/m", "property": "plasma frequency and Fermi velocity", "method": {"name": "r²SCAN", "program": "The DFT code and BoltzTraP2 26.3.1", "known_error": "In our tests on 28 metals, its plasma frequencies missed the measured ones by 13% in the median and were mostly too high, most of all in the magnets Fe and FeSn, at 1.7 and 2.6 times the measured."}, "notes": ["BoltzTraP2 interpolated the bands from 1016 irreducible k-points. The sums over the Fermi surface are at 300 K, without spin–orbit coupling. The plasma frequency is Drude's, unscreened. All electrons are taken to have one mean free path λ, which isn't calculated. Correlations that make electrons heavier are left out."], "structure": {"cell": {"a": 13.476, "b": 3.162, "c": 7.105, "beta": 108.34}, "sites": [["Ti", "4i", 0.1082, 0, 0.6633], ["Ta", "2a", 0, 0, 0], ["W", "4i", 0.3277, 0, 0.9949], ["Mo", "4i", 0.2193, 0, 0.3348], ["Mo", "4i", 0.4411, 0, 0.6671]], "relaxed_in": "r²SCAN", "starting_structure": "a calculated one from the Alexandria database"}, "values": {"plasma_frequency_eV": 5.66, "rms_fermi_velocity_1e5_m_per_s": 5.22, "resistivity_times_mean_free_path_1e-16_ohm_m2": 8.5, "lowest_plasma_frequency_eV": 4.65, "highest_plasma_frequency_eV": 6.4, "resistivity_times_mean_free_path_along_best_axis_1e-16_ohm_m2": 6.79, "resistivity_times_mean_free_path_along_worst_axis_1e-16_ohm_m2": 12.4}, "ground_state": {"method": "r²SCAN", "program": "dft", "energy_above_hull_meV_per_atom": 32, "magnetic_order": "none"}, "notes_on_the_results": {"notes": ["The plasma frequency is 6.40 eV along b, 5.80 at 4° from c and 4.65 at 4° from the normal to the bc plane, with a root mean square of 5.66. On their own k-mesh, these sums have 0.72 states per eV and atom at the Fermi level.", "The resistivity times λ is 6.79 × 10⁻¹⁶ Ω m² along b, 8.00 at 4° from c and 12.4 at 4° from the normal to the bc plane, with a harmonic mean of 8.50."]}, "run_times": {"this_property": ["r²SCAN single point with band energies, 5 runs (9 atoms, 405 k-points): from 11 s (bands at 144 k-points) to 20 s (bands at 1,016 k-points) on 16 vCPUs (AMD EPYC), summing to 80 s.", "BoltzTraP2, band interpolation and Boltzmann transport, 3 runs (9 atoms, 9 bands): from 10 s (144 irreducible k-points) to 15 s (1,016 irreducible k-points) on 4 vCPUs (AMD EPYC), summing to 35 s.", "Together these used 24 vCPU-minutes."]}}